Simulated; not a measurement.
{"series": "infrared bands: on α-cristobalite SiO₂(101) with 4.9 single silanols per nm²: first HfL₄ binds at O–H and loses L as HL; and in this step NH₃ replaces the grafted group's L with NH₂, releasing HL", "what_changes": "the ligand L", "about": "These values are gathered from the members' own records, and the series may have further members that aren't given here. A pair of members is compared in the methods that have both. The methods disagree on it if two put it in opposite orders, each by more than any stated margin, and it's otherwise too close to tell if one is within that margin. Signs are counted likewise. A percentage is null where the mean size is within the margin. Agreement between methods doesn't show that they're right.", "quantities": [{"quantity": "the harmonic wavenumber of the mean O–H stretch of OH on A, after the step, in cm⁻¹", "methods_and_checks": ["Plane-wave PAW DFT on slabs in VASP 6.6.1, with each method's force constants at its own minimum, for the atoms around the named group alone. In the quantity's name, M stands for an added group's central atom, A for one of the face's own atoms other than C, N, O or a chalcogen, and Hal for a halogen. A mean is over r²SCAN+rVV10's modes of that motion, by our code's assignment, whatever their phase or intensity, so neither it nor a highest mode need be where a member's band peaks. The other methods' modes are matched to those. Anharmonicity, which these values lack, lowers a stretch of H by about 4%, or more if it's hydrogen-bonded. Against 27 measured bands of groups on oxides and nitrides, mostly as powders or films, r²SCAN+rVV10's wavenumbers (with anharmonicity for stretches of H, and otherwise harmonic) are a median 1.5% off, or 27 cm⁻¹, with 11 too high. 25 are within 6%, and the worst is 9% off. Of 24 differences of 20 cm⁻¹ or more between like bands, 19 have the right sign, and their median error is 60%. 2 more measured bands couldn't be matched with a calculated one. 1 hadn't finished, and couldn't turn the verdict. That missed our marks, which were a median of 2.5%, nine in ten within 6%, four signs in five, and differences to 50%."], "members": [{"member": "Br", "note": "Here it's the mean O–H stretch of OH on Si.", "r²SCAN+rVV10": 3828.0, "rev-vdW-DF2": 3698.0, "PBEsol": 3639.0, "HSE06-D3(BJ)": 3883.0}, {"member": "Cl", "note": "Here it's the mean O–H stretch of OH on Si.", "r²SCAN+rVV10": 3823.0, "rev-vdW-DF2": 3680.0, "PBEsol": 3636.0}, {"member": "I", "note": "Here it's the mean O–H stretch of OH on Si.", "r²SCAN+rVV10": 3826.0, "rev-vdW-DF2": 3691.0, "PBEsol": 3640.0}], "agreement": {"margin": 10.0, "all methods": {"on_each_member's_sign": {"agree": 3, "disagree": 0}, "on_each_pair's_order": {"agree": 0, "disagree": 0, "too_close_to_tell": 3}}, "rev-vdW-DF2 against r²SCAN+rVV10": {"on_each_member's_sign": {"agree": 3, "disagree": 0}, "on_each_pair's_order": {"agree": 0, "disagree": 0, "too_close_to_tell": 3}, "mean_difference": -136.0, "mean_absolute_difference_as_percent_of_the_mean_size": 3.6, "mean_absolute_difference_in_changes_between_members_as_percent_of_their_mean_size": null}, "PBEsol against r²SCAN+rVV10": {"on_each_member's_sign": {"agree": 3, "disagree": 0}, "on_each_pair's_order": {"agree": 0, "disagree": 0, "too_close_to_tell": 3}, "mean_difference": -187.0, "mean_absolute_difference_as_percent_of_the_mean_size": 4.9, "mean_absolute_difference_in_changes_between_members_as_percent_of_their_mean_size": null}}}, {"quantity": "the harmonic wavenumber of the mean O–H stretch of weakly hydrogen-bonded OH on A and M, after the step, in cm⁻¹", "methods_and_checks": ["Plane-wave PAW DFT on slabs in VASP 6.6.1, with each method's force constants at its own minimum, for the atoms around the named group alone. In the quantity's name, M stands for an added group's central atom, A for one of the face's own atoms other than C, N, O or a chalcogen, and Hal for a halogen. A mean is over r²SCAN+rVV10's modes of that motion, by our code's assignment, whatever their phase or intensity, so neither it nor a highest mode need be where a member's band peaks. The other methods' modes are matched to those. Anharmonicity, which these values lack, lowers a stretch of H by about 4%, or more if it's hydrogen-bonded. Against 27 measured bands of groups on oxides and nitrides, mostly as powders or films, r²SCAN+rVV10's wavenumbers (with anharmonicity for stretches of H, and otherwise harmonic) are a median 1.5% off, or 27 cm⁻¹, with 11 too high. 25 are within 6%, and the worst is 9% off. Of 24 differences of 20 cm⁻¹ or more between like bands, 19 have the right sign, and their median error is 60%. 2 more measured bands couldn't be matched with a calculated one. 1 hadn't finished, and couldn't turn the verdict. That missed our marks, which were a median of 2.5%, nine in ten within 6%, four signs in five, and differences to 50%."], "members": [{"member": "Br", "note": "Here it's the mean O–H stretch of weakly hydrogen-bonded OH on Hf and Si.", "r²SCAN+rVV10": 3659.0, "rev-vdW-DF2": 3539.0, "PBEsol": 3494.0, "HSE06-D3(BJ)": 3735.0}, {"member": "I", "note": "Here it's the mean O–H stretch of weakly hydrogen-bonded OH on Hf and Si.", "r²SCAN+rVV10": 3649.0, "rev-vdW-DF2": 3522.0, "PBEsol": 3472.0}], "agreement": {"margin": 10.0, "all methods": {"on_each_member's_sign": {"agree": 2, "disagree": 0}, "on_each_pair's_order": {"agree": 0, "disagree": 0, "too_close_to_tell": 1}}, "rev-vdW-DF2 against r²SCAN+rVV10": {"on_each_member's_sign": {"agree": 2, "disagree": 0}, "on_each_pair's_order": {"agree": 0, "disagree": 0, "too_close_to_tell": 1}, "mean_difference": -124.0, "mean_absolute_difference_as_percent_of_the_mean_size": 3.4, "mean_absolute_difference_in_changes_between_members_as_percent_of_their_mean_size": null}, "PBEsol against r²SCAN+rVV10": {"on_each_member's_sign": {"agree": 2, "disagree": 0}, "on_each_pair's_order": {"agree": 0, "disagree": 0, "too_close_to_tell": 1}, "mean_difference": -171.0, "mean_absolute_difference_as_percent_of_the_mean_size": 4.7, "mean_absolute_difference_in_changes_between_members_as_percent_of_their_mean_size": null}}}, {"quantity": "the harmonic wavenumber of the mean N–H stretch of NH₂ on M, after the step, in cm⁻¹", "methods_and_checks": ["Plane-wave PAW DFT on slabs in VASP 6.6.1, with each method's force constants at its own minimum, for the atoms around the named group alone. In the quantity's name, M stands for an added group's central atom, A for one of the face's own atoms other than C, N, O or a chalcogen, and Hal for a halogen. A mean is over r²SCAN+rVV10's modes of that motion, by our code's assignment, whatever their phase or intensity, so neither it nor a highest mode need be where a member's band peaks. The other methods' modes are matched to those. Anharmonicity, which these values lack, lowers a stretch of H by about 4%, or more if it's hydrogen-bonded. Against 27 measured bands of groups on oxides and nitrides, mostly as powders or films, r²SCAN+rVV10's wavenumbers (with anharmonicity for stretches of H, and otherwise harmonic) are a median 1.5% off, or 27 cm⁻¹, with 11 too high. 25 are within 6%, and the worst is 9% off. Of 24 differences of 20 cm⁻¹ or more between like bands, 19 have the right sign, and their median error is 60%. 2 more measured bands couldn't be matched with a calculated one. 1 hadn't finished, and couldn't turn the verdict. That missed our marks, which were a median of 2.5%, nine in ten within 6%, four signs in five, and differences to 50%."], "members": [{"member": "Br", "note": "Here it's the mean N–H stretch of NH₂ on Hf.", "r²SCAN+rVV10": 3521.0, "rev-vdW-DF2": 3418.0, "PBEsol": 3434.0, "HSE06-D3(BJ)": 3571.0}, {"member": "Cl", "note": "Here it's the mean N–H stretch of NH₂ on Hf.", "r²SCAN+rVV10": 3521.0, "rev-vdW-DF2": 3417.0, "PBEsol": 3434.0}, {"member": "I", "note": "Here it's the mean N–H stretch of NH₂ on Hf.", "r²SCAN+rVV10": 3519.0, "rev-vdW-DF2": 3415.0, "PBEsol": 3431.0}], "agreement": {"margin": 10.0, "all methods": {"on_each_member's_sign": {"agree": 3, "disagree": 0}, "on_each_pair's_order": {"agree": 0, "disagree": 0, "too_close_to_tell": 3}}, "rev-vdW-DF2 against r²SCAN+rVV10": {"on_each_member's_sign": {"agree": 3, "disagree": 0}, "on_each_pair's_order": {"agree": 0, "disagree": 0, "too_close_to_tell": 3}, "mean_difference": -104.0, "mean_absolute_difference_as_percent_of_the_mean_size": 2.9, "mean_absolute_difference_in_changes_between_members_as_percent_of_their_mean_size": null}, "PBEsol against r²SCAN+rVV10": {"on_each_member's_sign": {"agree": 3, "disagree": 0}, "on_each_pair's_order": {"agree": 0, "disagree": 0, "too_close_to_tell": 3}, "mean_difference": -87.3, "mean_absolute_difference_as_percent_of_the_mean_size": 2.5, "mean_absolute_difference_in_changes_between_members_as_percent_of_their_mean_size": null}}}, {"quantity": "the harmonic wavenumber of the mean O–H stretch of hydrogen-bonded OH on A, after the step, in cm⁻¹", "methods_and_checks": ["Plane-wave PAW DFT on slabs in VASP 6.6.1, with each method's force constants at its own minimum, for the atoms around the named group alone. In the quantity's name, M stands for an added group's central atom, A for one of the face's own atoms other than C, N, O or a chalcogen, and Hal for a halogen. A mean is over r²SCAN+rVV10's modes of that motion, by our code's assignment, whatever their phase or intensity, so neither it nor a highest mode need be where a member's band peaks. The other methods' modes are matched to those. Anharmonicity, which these values lack, lowers a stretch of H by about 4%, or more if it's hydrogen-bonded. Against 27 measured bands of groups on oxides and nitrides, mostly as powders or films, r²SCAN+rVV10's wavenumbers (with anharmonicity for stretches of H, and otherwise harmonic) are a median 1.5% off, or 27 cm⁻¹, with 11 too high. 25 are within 6%, and the worst is 9% off. Of 24 differences of 20 cm⁻¹ or more between like bands, 19 have the right sign, and their median error is 60%. 2 more measured bands couldn't be matched with a calculated one. 1 hadn't finished, and couldn't turn the verdict. That missed our marks, which were a median of 2.5%, nine in ten within 6%, four signs in five, and differences to 50%."], "members": [{"member": "Br", "note": "Here it's the mean O–H stretch of hydrogen-bonded OH on Si.", "r²SCAN+rVV10": 3120.0, "rev-vdW-DF2": 2980.0, "PBEsol": 2748.0, "HSE06-D3(BJ)": 3269.0}, {"member": "I", "note": "Here it's the mean O–H stretch of hydrogen-bonded OH on Si.", "r²SCAN+rVV10": 3145.0, "rev-vdW-DF2": 2987.0, "PBEsol": 2771.0}], "agreement": {"margin": 10.0, "all methods": {"on_each_member's_sign": {"agree": 2, "disagree": 0}, "on_each_pair's_order": {"agree": 0, "disagree": 0, "too_close_to_tell": 1}}, "rev-vdW-DF2 against r²SCAN+rVV10": {"on_each_member's_sign": {"agree": 2, "disagree": 0}, "on_each_pair's_order": {"agree": 0, "disagree": 0, "too_close_to_tell": 1}, "mean_difference": -149.0, "mean_absolute_difference_as_percent_of_the_mean_size": 4.8, "mean_absolute_difference_in_changes_between_members_as_percent_of_their_mean_size": 72.0}, "PBEsol against r²SCAN+rVV10": {"on_each_member's_sign": {"agree": 2, "disagree": 0}, "on_each_pair's_order": {"agree": 1, "disagree": 0}, "mean_difference": -373.0, "mean_absolute_difference_as_percent_of_the_mean_size": 11.9, "mean_absolute_difference_in_changes_between_members_as_percent_of_their_mean_size": 8.0}}}, {"quantity": "the harmonic wavenumber of the mean scissor of NH₂ on M, after the step, in cm⁻¹", "methods_and_checks": ["Plane-wave PAW DFT on slabs in VASP 6.6.1, with each method's force constants at its own minimum, for the atoms around the named group alone. In the quantity's name, M stands for an added group's central atom, A for one of the face's own atoms other than C, N, O or a chalcogen, and Hal for a halogen. A mean is over r²SCAN+rVV10's modes of that motion, by our code's assignment, whatever their phase or intensity, so neither it nor a highest mode need be where a member's band peaks. The other methods' modes are matched to those. Anharmonicity, which these values lack, lowers a stretch of H by about 4%, or more if it's hydrogen-bonded. Against 27 measured bands of groups on oxides and nitrides, mostly as powders or films, r²SCAN+rVV10's wavenumbers (with anharmonicity for stretches of H, and otherwise harmonic) are a median 1.5% off, or 27 cm⁻¹, with 11 too high. 25 are within 6%, and the worst is 9% off. Of 24 differences of 20 cm⁻¹ or more between like bands, 19 have the right sign, and their median error is 60%. 2 more measured bands couldn't be matched with a calculated one. 1 hadn't finished, and couldn't turn the verdict. That missed our marks, which were a median of 2.5%, nine in ten within 6%, four signs in five, and differences to 50%."], "members": [{"member": "Br", "note": "Here it's the mean scissor of NH₂ on Hf.", "r²SCAN+rVV10": 1534.0, "rev-vdW-DF2": 1491.0, "PBEsol": 1463.0, "HSE06-D3(BJ)": 1539.0}, {"member": "Cl", "note": "Here it's the mean scissor of NH₂ on Hf.", "r²SCAN+rVV10": 1537.0, "rev-vdW-DF2": 1493.0, "PBEsol": 1467.0}, {"member": "I", "note": "Here it's the mean scissor of NH₂ on Hf.", "r²SCAN+rVV10": 1532.0, "rev-vdW-DF2": 1487.0, "PBEsol": 1458.0}], "agreement": {"margin": 10.0, "all methods": {"on_each_member's_sign": {"agree": 3, "disagree": 0}, "on_each_pair's_order": {"agree": 0, "disagree": 0, "too_close_to_tell": 3}}, "rev-vdW-DF2 against r²SCAN+rVV10": {"on_each_member's_sign": {"agree": 3, "disagree": 0}, "on_each_pair's_order": {"agree": 0, "disagree": 0, "too_close_to_tell": 3}, "mean_difference": -44.0, "mean_absolute_difference_as_percent_of_the_mean_size": 2.9, "mean_absolute_difference_in_changes_between_members_as_percent_of_their_mean_size": null}, "PBEsol against r²SCAN+rVV10": {"on_each_member's_sign": {"agree": 3, "disagree": 0}, "on_each_pair's_order": {"agree": 0, "disagree": 0, "too_close_to_tell": 3}, "mean_difference": -71.7, "mean_absolute_difference_as_percent_of_the_mean_size": 4.7, "mean_absolute_difference_in_changes_between_members_as_percent_of_their_mean_size": null}}}]}